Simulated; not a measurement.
{"property": "adsorption energy", "adsorbate": "ClF3", "adsorbate_name": "chlorine trifluoride", "adsorbate_formula": "ClF3", "surface": "bare Ir(111)", "series": ["Adsorption of fluorinating gases on bare Ir(111), changing the gas", "Adsorption of the compounds MF3 on bare Ir(111), changing the central atom M", "Adsorption of ClF3 on the close-packed faces of bare metals, changing the metal"], "definition": "The energy of the slab with one adsorbate, less those of the relaxed clean slab and the free adsorbate, so that a negative one means binding. It has no zero-point, thermal or spin–orbit term.", "method": "Plane-wave PAW DFT, with a dipole correction and Gaussian smearing of 0.2 eV, extrapolated to none. r²SCAN+rVV10 relaxed the slabs at a cutoff of 570 eV with a shifted 2×2 mesh, and their energies are single points with a shifted 3×3 mesh. rev-vdW-DF2 and vdW-DF2 each relaxed the lowest structure and its references again, with no search of its own (so a looser form may be lower in it) and with the slab scaled to its own lattice, at 510 eV (570 for vdW-DF2). The free adsorbate is in a box, at Γ with 0.01 eV of smearing. The DFT code's cutoffs are the middle of a smooth edge, and its single points have its search for lower electronic states. The slab's runs have no spin.", "slab": "The slab was cut from the bulk crystal, with 4 atomic layers. The lowest 2 are held at the bulk's places. Its cell has 64 Ir, and one adsorbate on one side, which is 0.98 per nm².", "search": "The learned potential PET-MAD with D3 and another learned potential proposed poses from 208 starts and 48 further moves. DFT took a few steps in 11 trials, and went on to relax 5. The search was for the whole molecule, and didn't look for its reactions, whose products may lie much lower. Starts were put in contact, so a barrier may lie between the gas and a structure here.", "known_errors": "Against 21 measured energies of atoms, CH₃, CO and NO on late transition metals, most at a higher coverage than ours, r²SCAN+rVV10 failed our check. It missed them by 0.55 eV on average (23% of their mean), always binding too strongly, and changes between like cases by 0.14 eV (38%). The other methods' errors in the energies were 20% in rev-vdW-DF2, 8% in vdW-DF2 and 8% in RPBE. For CO and NO alone r²SCAN+rVV10's error was 51%, and it put CO on another site on 4 of 5 metals where it is measured on top. None of those adsorbates had Cl or F. Against the RPA on its own structures, on Cu, Ru, Mo and TiN, r²SCAN+rVV10 bound molecules more strongly by 0.42 eV on average (44%, in 38 cases), and atoms and radicals by 0.45 eV (12%, in 17). rev-vdW-DF2 did so by 21% and 13%. In 70 random cases, two searches that were at least as thorough as this one differed by over 0.05 eV in five (by up to 1.2 eV, or about 50%), and in a sixth only one of them found a minimum with the molecule whole. So a lower structure is missed in a few per cent or more. In 25 cases, 1.3 to 2 times the area moved the energy by 0.02 eV on average (1%), and 0.19 at most. On ten metallic faces two more held layers moved CO's and O's energies by 0.06 eV on average (2%), and by 0.13 at most. ", "outcome": "No start stayed whole when DFT relaxed it, even one that began with no bond to the surface, so there is no value for the whole adsorbate. The rest is for the lowest product of those starts or of the same at other sites, which needn't be the lowest that there is.", "energy_of_that_product_eV": {"r²SCAN+rVV10": -7.55, "rev-vdW-DF2": -6.78, "vdW-DF2": -6.9}, "agreement": "The 3 functionals agree on the sign. They span 0.77 eV, or 10% of r²SCAN+rVV10's value.", "in_r²SCAN+rVV10": {"geometry": {"about": "A bond here is a distance within 0.4 Å of the sum of two covalent radii, or 0.3 Å with H.", "binding": "It is split into Cl (bonded to the surface's Ir) and 3 × F (bonded to the surface's Ir). Within the adsorbate 3 Cl–F bonds opened.", "bonds_to_the_surface": {"adsorbate F (which had bonds to 1 Cl) to surface Ir": {"ang": [1.94, 1.94, 1.94], "bond_index_ICOBI": [0.43, 0.43, 0.43]}, "adsorbate Cl (which had bonds to 3 F) to surface Ir": {"ang": [2.45, 2.45, 2.45], "bond_index_ICOBI": [0.28, 0.28, 0.28]}}, "height_of_its_lowest_Cl_over_the_outermost_Ir_ang": 1.84, "largest_move_in_the_slab_but_for_H_ang": {"Ir": 0.07}, "shortest_distance_to_its_periodic_images_ang": 5.43}, "rVV10's_term_within_the_whole_eV": -0.42, "bader_charges_e": {"net_on_the_adsorbate's_atoms": -2.04, "at_its_closest_bonds_before_and_after": {"adsorbate F (which had bonds to 1 Cl)": [-0.47, -0.59], "adsorbate Cl (which had bonds to 3 F)": [1.31, -0.27], "surface Ir": [-0.07, 0.35]}}, "dipole_of_the_free_adsorbate_debye": 0.57, "work_function_clean_and_covered_eV": [5.63, 6.42], "d_band_centre_of_the_clean_site_from_the_fermi_level_eV": {"Ir": -2.32}, "other_relaxed_structures": [{"binding": "It is split into Cl (bonded to the surface's Ir) and 3 × F (bonded to the surface's Ir). Within the adsorbate 3 Cl–F bonds opened.", "energy_from_the_same_zero_eV": -7.3}], "structure": {"about": "In Å, from the slab's nearest atom, with z along the outward normal.", "cell_ang": [[10.844, 0.0, 0.0], [-5.422, 9.391, 0.0], [0.0, 0.0, 28.0]], "adsorbate": ["Cl -0.01 -3.15 1.80", "F 2.68 -4.71 1.94", "F -2.73 -4.70 1.94", "F -0.03 -0.03 1.94"], "nearest_atoms_of_the_slab": ["Ir 0.00 0.00 0.00", "Ir 2.74 -4.74 0.00", "Ir -2.74 -4.74 0.00", "Ir 0.00 -4.78 -0.04", "Ir 1.40 -2.35 -0.04", "Ir -1.42 -2.34 -0.04", "Ir -5.42 -4.73 -0.06", "Ir -1.35 2.32 -0.06", "Ir -4.10 -2.35 -0.06", "Ir -2.75 -0.02 -0.06", "Ir -4.08 -7.07 -0.07", "Ir 1.34 -7.10 -0.06", "Ir 4.08 -2.35 -0.06", "Ir -1.35 -7.10 -0.06", "Ir 2.74 -0.02 -0.06"]}}, "as_the_other_functionals_relaxed_it": {"rev-vdW-DF2": {"lattice_longer_by_percent": 0.6, "bond_from_its_F_to_Ir_ang": 1.96}, "vdW-DF2": {"lattice_longer_by_percent": 4.0, "bond_from_its_F_to_Ir_ang": 2.0}}, "orbital_levels_from_the_vacuum_eV": {"about": "An empty level within 1.2 eV of the vacuum is left out.", "r²SCAN+rVV10": {"free_adsorbate": {"highest_filled": -8.42, "lowest_empty": -4.98}}}, "runs_below": "They are those on the slab with its adsorbate, and any that ran out of memory. The references' had like inputs, and are left out with their warnings. The first steps were stopped after six on purpose, which the DFT code can call a failure.", "run_times": ["relaxations with a learned potential, and not DFT (68 atoms): 29 s on one shared H100.", "search for poses with the learned potential PET-MAD-S 1.6.0 and D3 (68 atoms): 513 s on 16 vCPUs (AMD EPYC).", "r²SCAN+rVV10 first steps from several poses in the DFT code, 3 runs (68 atoms): 357 to 923 s each on 8 vCPUs (AMD EPYC).", "r²SCAN+rVV10 relaxation, 5 runs (68 atoms): 189 to 1,207 s each on 8 vCPUs (AMD EPYC, Intel Xeon).", "r²SCAN+rVV10 single point, 2 runs (68 atoms): 840 to 1,305 s each on 8 vCPUs (Intel Xeon).", "rev-vdW-DF2 relaxation (68 atoms): 84 s on 8 vCPUs (AMD EPYC).", "rev-vdW-DF2 single point (68 atoms): 295 s on 8 vCPUs (Intel Xeon).", "vdW-DF2 relaxation (68 atoms): 159 s on 8 vCPUs (AMD EPYC).", "vdW-DF2 single point (68 atoms): 144 s on 8 vCPUs (AMD EPYC)."]}